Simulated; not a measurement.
{"formula": "Ta6VMo", "space_group": "I4/mmm", "property": "magnetic moments under pressure", "method": {"name": "r²SCAN, from cells of slightly less and more volume with the shape and atoms relaxed, at 0 K", "program": "dft", "known_error": "In our tests of r²SCAN on three strongly magnetic metals, the net moment's fall with pressure was within 12% of the measured one in two of them, but three times too small in YFe₂, and in 29 crystals whose d ln m/d ln V was 1 or more, another meta-GGA found no magnetic order in half, and typically differed by a factor of two in the rest."}, "notes": ["The values leave out spin–orbit coupling.", "The remaining notes are on the crystal's structure and ground state.", "r²SCAN can give a metal moments that are too large, or that the real one lacks, and can choose the wrong order."], "structure": {"cell": {"a": 4.583, "c": 13.151}, "sites": [["Ta", "4e", 0, 0, 0.2485], ["Ta", "8g", 0, 0.5, 0.1198], ["V", "2a", 0, 0, 0], ["Mo", "2b", 0, 0, 0.5]], "relaxed_in": "r²SCAN", "starting_structure": "a calculated one from the Alexandria database"}, "values": {"log_moment_slope_with_log_volume": 3.46, "hydrostatic_bulk_modulus_GPa": 198}, "ground_state": {"method": "r²SCAN", "program": "dft", "energy_above_hull_meV_per_atom": 36, "magnetic_order": "antiferromagnetic"}, "notes_on_the_results": {"notes": ["With 2% less and more volume (steps of 0.02 in ln V), and the shape and atoms relaxed, in the same magnetic order, the pressure changes by +4.11 and −3.82 GPa, which is a bulk modulus of 198 GPa. Each 1% of volume changes a by 0.31% and c by 0.38%.", "The integral of the spin density's size, which is 0.30 μB per atom, changes by −6.95% when squeezed and by +6.88% when stretched, so d ln m/d ln V is 3.46."]}, "run_times": {"this_property": ["r²SCAN relaxation in a fixed cell, 7 runs (16 atoms, 392 k-points, spin-polarised): from 42 s (1 step) to 3.0 min (3 steps) on 16 vCPUs, summing to 9.8 min."]}}